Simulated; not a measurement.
{"formula": "CrAs2", "space_group": "C2/m", "property": "orbital make-up of the electronic states", "method": {"name": "r²SCAN, with Löwdin's projections of the states", "program": "our DFT code", "known_error": "In our tests on 61 crystals, our DFT code and VASP agreed within 0.05 eV on a centre and 1 point on a share nine times in ten, but another choice of orbitals often changes a share by 10 to 60% of itself, and typically moves a centre by 0.1 eV, or by 0.3 for an early metal's d and 0.7 for a metal's p."}, "notes": ["Our DFT code projects the states on free atoms' orbitals, made orthogonal by Löwdin's method, and our own script averages over energy, so counts and shares are approximate.", "A shell's centre is the mean energy of the middle 80% of its filled states, over all its element's atoms, and its marks are the means around their 10% and 90% points. Its count includes its share of the bonds, so a formally empty shell has one too.", "Energies are from the Fermi level, and states are counted down to −17 eV. A shell may have gaps between its marks, so its centre is a mean and needn't be a level. Weight in a distant band can pull a mark far out, and the centre too.", "Densities of states are of both spins, and are converged to about 5%, except beside narrow peaks and in dips. Those at the Fermi level are averaged over about 0.1 eV, so beside a steep edge they take in its tail.", "The rest of the states lies in shells that aren't named, such as most elements' outer s, or in no orbital, as between the atoms. Most metals' empty p shells aren't projected on, so their neighbours' counts and shares take in part of that weight.", "The remaining notes are on the crystal's structure and ground state.", "A real form can lie above another if it is made at high pressure or temperature. DFT can also misrank two forms, as r²SCAN puts rutile above anatase, and hcp Co above bcc.", "r²SCAN puts the magnetic metals Cr, Fe and Co too low in energy beside many of their compounds, so one that has been made can seem unstable, most of all where that element is among its competing phases.", "r²SCAN can give a metal moments that are too large, or that the real one lacks, and can choose the wrong order."], "caution": "The crystal's structure or ground state is in some doubt; see the notes after the results.", "values": {"filled_shells": {"Cr 3d": {"electrons_per_atom": 5.1, "centre_eV": -2.11, "lower_mark_eV": -5.4, "upper_mark_eV": -0.6}, "As 4s": {"electrons_per_atom": 1.7, "centre_eV": -11.06, "lower_mark_eV": -13.6, "upper_mark_eV": -5.3}, "As 4p": {"electrons_per_atom": 3.4, "centre_eV": -3.66, "lower_mark_eV": -8.0, "upper_mark_eV": -1.1}}, "states_at_the_fermi_level_per_eV_per_atom": 0.34, "mean_states_per_eV_per_atom_in_ranges_from_the_fermi_level": {"−1.5 to 0 eV": 0.64, "−0.3 to 0 eV": 0.4, "0 to 0.3 eV": 0.28, "0 to 1.5 eV": 0.46}, "shares_at_the_fermi_level_percent": {"Cr 3d": 55, "As 4p": 38, "As 4s": 3, "the rest": 4}, "states_at_the_fermi_level_per_eV_per_atom_of_its_element": {"Cr 3d": 0.56, "As 4s": 0.015, "As 4p": 0.19}}, "structure": {"cell": {"a": 8.974, "b": 3.434, "c": 7.483, "beta": 120.58}, "sites": [["Cr", "4i", 0.1598, 0, 0.2034], ["As", "4i", 0.1483, 0, 0.5363], ["As", "4i", 0.4045, 0, 0.0948]], "relaxed_in": "r²SCAN", "starting_structure": "a calculated one from the Materials Project"}, "ground_state": {"method": "r²SCAN", "program": "our DFT code", "energy_above_hull_meV_per_atom": 184, "magnetic_order": "antiferromagnetic"}, "notes_on_the_results": {"notes": ["Within 1.5 eV of the Fermi level the density of states, per eV and atom and averaged over about 0.1 eV, is highest (0.86) at −1.25 eV. Within 1.5 eV of the Fermi level it is lowest (0.21) at +0.30 eV.", "The remaining notes are on the crystal's structure and ground state.", "The crystal lies 184 meV per atom above another structure of this formula, one built by analogy with a form of CrSb₂, in space group Pnnm."]}, "run_times": {"this_property": ["Our DFT code, r²SCAN single point with density of states (12 atoms, 484 k-points, 3,200-point k-mesh for the density of states, spin-polarised): 3.7 min on 16 vCPUs (AMD EPYC)."]}}